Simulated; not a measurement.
{"formula": "SrCaLa2Ru", "space_group": "P4/mmm", "property": "Bader charges", "method": {"name": "r²SCAN, with Bader's analysis of the density", "program": "our DFT code", "known_error": "In our tests on over 100 crystals, our DFT code's and VASP's mean charges of an element differed by 0.01 e in the median, and by about 0.3 e at most, in perchlorates, where our DFT code's match a calculation with all the electrons."}, "notes": ["A Bader charge is not an oxidation state: in a salt it's usually smaller, and in an alloy it also counts how the atoms share the space.", "Our own script averages the atoms' charges, and gives any maximum of the density on a bond between two like atoms of a non-metal or metalloid to those atoms.", "Electrons between the atoms, as in an electride, count as an atom's unless the density has a maximum there."], "structure": {"cell": {"a": 5.493, "c": 6.084}, "sites": [["Sr", "1a", 0, 0, 0], ["Ca", "1c", 0.5, 0.5, 0], ["La", "2e", 0, 0.5, 0.5], ["Ru", "1d", 0.5, 0.5, 0.5]], "relaxed_in": "r²SCAN", "starting_structure": "a calculated one from the Alexandria database"}, "values": {"mean_charges_e": {"Sr": 0.57, "Ca": 1.15, "La": 0.4, "Ru": -2.49}, "mean_basin_volumes_Å3": {"Sr": 37.4, "Ca": 20.0, "La": 40.1, "Ru": 45.4}, "electrons_outside_the_atoms_per_formula_unit": 0.03}, "ground_state": {"method": "r²SCAN", "program": "our DFT code", "energy_above_hull_meV_per_atom": 58, "magnetic_order": "none"}, "notes_on_the_results": {"notes": ["The density has maxima away from the nuclei, whose 0.03 electrons per formula unit belong to no atom."]}, "run_times": {"this_property": ["Our DFT code, r²SCAN single point with Bader charges (5 atoms, 490 k-points): 17 s on 4 vCPUs (AMD EPYC)."]}}